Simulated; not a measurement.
{"formula": "CaTi(PO4)2", "space_group": "C2/m", "property": "refractive index and optical absorption", "method": {"name": "r²SCAN by independent particles, moved to HSE06's gap, without excitons, local fields, phonons or spin–orbit coupling", "program": "dft", "known_error": "In our tests on 54 crystals with direct gaps over 1.2 eV, it missed the refractive index measured below the gap by 3% on average, while Abbe numbers were about a quarter too high, and absorption near the edge was often only half the measured."}, "notes": ["The onsets share the error of HSE06's gap. In our tests on 35 oxides of early transition metals to which it gave over 4 eV, HSE06's gap was always wider than the measured one, mostly an edge of absorption, by 1.0 eV on average.", "Coordinates of k are in the reciprocal axes of the conventional cell.", "The remaining notes are on the crystal's structure and ground state.", "The gap in r²SCAN is typically 20 to 30% too narrow, by our tests."], "structure": {"cell": {"a": 7.987, "b": 5.233, "c": 6.999, "beta": 91.61}, "sites": [["Ca", "2a", 0, 0, 0], ["Ti", "2c", 0, 0, 0.5], ["P", "4i", 0.3604, 0, 0.7278], ["O", "4i", 0.2309, 0, 0.5612], ["O", "4i", 0.2866, 0, 0.9223], ["O", "8j", 0.0287, 0.2578, 0.2961]], "relaxed_in": "r²SCAN", "starting_structure": "a calculated one, made by putting other elements into a structure from the Materials Project or the Crystallography Open Database and relaxing it with the learned potential PET-OMat"}, "values": {"refractive_index_at_long_wavelengths": 1.81, "electronic_permittivity": 3.27, "refractive_index_at_589_nm": 1.85, "refractive_index_at_589_nm_by_polarisation": {"along b": 1.82, "at 22° from c": 1.83, "at 23° from a": 1.9}, "birefringence_at_long_wavelengths": 0.072, "birefringence_at_589_nm": 0.08, "abbe_number": 27, "onset_of_direct_absorption_at_1_per_μm_eV": 4.16, "onset_above_band_gap_eV": 0.08, "onset_of_direct_absorption_at_10_per_μm_eV": 4.75, "direct_absorption_at_589_nm_per_μm": 0, "efficiency_of_an_ideal_solar_cell_0.5_μm_thick_by_direct_absorption_percent": 0.0}, "ground_state": {"method": "r²SCAN", "program": "dft", "energy_above_hull_meV_per_atom": 9, "magnetic_order": "none"}, "notes_on_the_results": {"notes": ["Every transition is moved up by 1.31 eV, which makes the least direct gap 4.08 eV, as in HSE06. That is also its band gap.", "The transition across r²SCAN's least direct gap, at the zone-boundary point k = (1, 0, 0), is forbidden or nearly so: its Kane energy 2|p|²/m is under 0.01 eV. No transition at that point up to 3.0 eV higher has a mean Kane energy of 1 eV.", "Some polarisation reaches 1 per μm at 4.13 eV, and at 4.69 eV all of them do, a spread of 0.56 eV. The first polarisation lies along b and the last at 19° from a, 90° apart.", "Up to 11 eV, the mean ε₂, smoothed, has peaks of 4.0 at 5.5 eV, 2.0 at 7.1 eV and 2.5 at 9.7 eV."]}, "run_times": {"this_property": ["HSE06 single point with band energies (12 atoms, 75 k-points, bands at 7 k-points): 19 s on 16 vCPUs (AMD EPYC).", "r²SCAN single point with independent-particle optics, 2 runs (12 atoms, 120 k-points): 12 s (1 k-point for the optics, 29 empty bands) and 2.9 min (44 empty bands) on 4 vCPUs (AMD EPYC).", "Together these used 17 vCPU-minutes."]}}